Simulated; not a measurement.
{"formula": "La3Ga3Si", "space_group": "Imm2", "property": "Bader charges", "method": {"name": "r²SCAN, with Bader's analysis of the density", "program": "our DFT code", "known_error": "In our tests on over 100 crystals, our DFT code's and VASP's mean charges of an element differed by 0.01 e in the median, and by about 0.3 e at most, in perchlorates, where our DFT code's match a calculation with all the electrons."}, "notes": ["Sites are numbered by element in the order of the structure's list, and are given only where an element's atoms differ by 0.05 e or more.", "A Bader charge is not an oxidation state: in a salt it's usually smaller, and in an alloy it also counts how the atoms share the space.", "Our own script averages the atoms' charges, and gives any maximum of the density on a bond between two like atoms of a non-metal or metalloid to those atoms.", "Electrons between the atoms, as in an electride, count as an atom's unless the density has a maximum there."], "caution": "The crystal's structure or ground state is in some doubt; see the notes after the results.", "structure": {"cell": {"a": 4.197, "b": 4.519, "c": 19.041}, "sites": [["La", "2a", 0, 0, 0], ["La", "2a", 0, 0, 0.3694], ["La", "2b", 0, 0.5, 0.6813], ["Ga", "2a", 0, 0, 0.5462], ["Ga", "2a", 0, 0, 0.8207], ["Ga", "2b", 0, 0.5, 0.248], ["Si", "2b", 0, 0.5, 0.1199]], "relaxed_in": "r²SCAN", "starting_structure": "a calculated one from the Alexandria database"}, "values": {"mean_charges_e": {"La": 1.29, "Ga": -0.94, "Si": -1.05}, "charges_of_unlike_sites_e": {"La1": 1.22, "La2": 1.21, "La3": 1.45, "Ga1": -0.98, "Ga2": -1.12, "Ga3": -0.72}, "mean_basin_volumes_Å3": {"La": 26.0, "Ga": 26.0, "Si": 24.7}}, "ground_state": {"method": "r²SCAN", "program": "our DFT code", "energy_above_hull_meV_per_atom": 25, "magnetic_order": "ferromagnetic", "kind_of_order_is_decided_in_this_method": false}, "notes_on_the_results": {"notes": ["The remaining notes are on the crystal's structure and ground state.", "The magnetic order is undecided, since a rougher run with opposed spins, which are slight within the atomic spheres, ended near or below parallel spins and wasn't followed up. DFT often gives a metal weak moments that the real one lacks, so this one's may not be real."]}, "run_times": {"this_property": ["Our DFT code, r²SCAN single point with Bader charges, 2 runs (7 atoms, 512 k-points, spin-polarised): 30 s to 2.8 min each on 16 vCPUs (AMD EPYC)."]}}